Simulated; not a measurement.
{"material": "amorphous SiO₂/largely crystalline HfO₂ with an oxide layer of 50% Ce and 50% Li", "family": "dipole layers between amorphous silica and largely crystalline hafnia", "design": {"dopant": "Li", "codopant": "Ce", "share": 50}, "added_cations_1e14_per_cm2": {"Ce": 3.63, "Li": 3.63}, "method": "Learned potentials made this structure. NEP89 quenched the two films, and PET-MAD relaxed them, and then, with every mass set to 25 u, melted the middle of the stack at 5000 K, held it at 3200 K for 4.5 ps, cooled it to 1400 K in 9 ps and then to 100 K, and relaxed it. r²SCAN at 500 eV (PAW, Γ point, dipole correction) then relaxed it for up to 12 steps, towards 0.12 eV/Å. Atoms tagged 0 stayed where the potentials put them, and those tagged 2 moved as one body. The undoped stacks' and crystalline oxides' values were calculated beforehand in the DFT code, with the same PAW files. A threshold shift is the vacuum step of a blank, which is the same stack with a layer of HfO₂, less this stack's.", "check_against_measurements": "This method missed its check: for six elements, differences between mean shifts were 0.32 V off, where 0.25 was allowed and predicting no change gives 0.44. That supports a large change's direction, and not its size. The other quantities are unchecked. No measured shift was compared for Ce. No measured shift was compared for Li.", "limits": "There is no silicon channel, gate metal or fixed charge, and the layer was put at the interface by hand. The potentials have no explicit long-range electrostatics. PET-MAD's energies favour large dipoles more than r²SCAN's do, so it probably exaggerates differences between layers. The slab's free faces can set its gap. The melt's height is fixed by an assumed volume for each oxide, which the added thickness mostly repeats.", "note": "This is one small glass. Its step scatters from glass to glass by 0.6 to 1.2 V, depending on the layer, so only the mean of many is a prediction. A state's shares are as the DFT code divides it among the atoms, and another division would give other shares.", "zero_of_the_shifts": "The blank only adds HfO₂ to HfO₂, which should shift nothing, yet its vacuum step lies 0.26 ± 0.05 V from that of the stack with no layer, for an unknown cause. So the zero of these shifts is unsure by about that much, and those from the blank were mostly more negative than the measured ones.", "threshold_shift_of_all_cells_V": {"mean": -0.729, "standard_error": 0.064, "cells": 121, "mean_from_the_stack_with_no_layer": -0.467}, "r2SCAN": {"vacuum_step_hafnia_less_silica_eV": -0.465, "slab_gap_eV": 0.875, "highest_filled_state_shares": {"O": 0.95, "Si": 0.0, "Hf": 0.04, "Ce": 0.0, "Li": 0.0}, "lowest_empty_state_shares": {"O": 0.03, "Si": 0.0, "Hf": 0.0, "Ce": 0.96, "Li": 0.0}, "threshold_shift_V": -1.212, "largest_force_left_eV_per_angstrom": 0.1, "dopants": {"Ce": {"effective_coordination_number": 4.68, "oxygen_bond_angstrom": 2.235, "share_of_its_oxygens_on_Si": 0.33, "share_of_its_oxygens_on_Hf": 0.76}, "Li": {"effective_coordination_number": 3.31, "oxygen_bond_angstrom": 1.969, "share_of_its_oxygens_on_Si": 0.62, "share_of_its_oxygens_on_Hf": 0.46}}, "Si_O_Si_bridges": 42, "oxygens_on_one_Si": 12, "O_O_bonds": 0}, "structure_from_the_learned_potentials": {"cell_angstrom": [10.5, 10.5, 29.0], "elements": "O O O O Si O O Si Si Si O O Si O O O O Si Si O O O O O Si Si O Si O O O O O Si Si Si O Si Si Si Si O O O O O O Si O O O O O O O O O O Si Si Si O O Si O O Si O O O Si O O O Hf O O Hf O O O Hf O O Hf O Hf Hf O O O O Hf Hf Hf O O O Hf Hf O O O O O O O Hf Hf Hf Hf O O Hf Hf O O O O Hf O O Hf Hf O Hf O Hf O O O Hf O O O O O O Hf O O O O O O Ce O O O O Ce Ce Li O Li O Ce O Li O Li O", "tags": "010010111110011101101110100110101000000001110010011010100001000001101110212112121222212221121112211222222211111112221111121121121212121222221211111111111111111111", "positions_angstrom": [[6.782, 2.084, 7.656], [8.587, 8.657, 10.844], [2.41, 1.189, 8.453], [6.141, 0.869, 5.416], [1.263, 9.279, 13.169], [6.708, 7.78, 6.684], [5.295, 7.283, 12.409], [9.309, 3.696, 12.391], [10.229, 4.896, 9.946], [4.127, 8.929, 16.767], [2.867, 3.494, 12.287], [4.824, 8.987, 5.537], [7.979, 6.825, 7.102], [5.116, 2.144, 12.137], [4.704, 6.12, 10.043], [9.832, 6.398, 10.451], [10.348, 5.186, 8.338], [2.506, 0.483, 9.905], [8.505, 7.245, 10.053], [9.706, 1.882, 8.058], [1.689, 1.547, 10.845], [5.155, 8.312, 15.631], [9.133, 3.924, 10.743], [5.014, 4.557, 7.853], [5.333, 0.716, 11.313], [10.426, 5.354, 6.722], [1.465, 5.712, 6.27], [1.491, 3.008, 11.526], [2.078, 9.451, 9.517], [2.702, 5.34, 8.548], [1.118, 4.222, 10.485], [10.083, 3.88, 6.166], [0.251, 2.869, 12.58], [9.359, 0.531, 8.893], [7.016, 2.098, 6.043], [4.957, 0.007, 6.144], [5.346, 5.989, 5.594], [6.513, 0.741, 8.513], [1.21, 9.049, 8.176], [5.143, 7.518, 6.204], [9.977, 2.309, 6.512], [5.881, 10.066, 12.214], [0.513, 9.442, 11.722], [0.796, 0.042, 14.076], [9.336, 6.486, 6.227], [7.905, 10.429, 8.531], [3.893, 0.27, 10.686], [2.366, 6.455, 7.421], [0.948, 1.643, 6.177], [2.226, 3.071, 15.817], [6.186, 1.165, 10.014], [7.331, 5.355, 7.292], [1.223, 5.66, 15.022], [8.602, 1.874, 5.703], [4.082, 3.546, 10.049], [1.222, 7.476, 7.966], [6.362, 3.542, 5.643], [3.753, 7.246, 7.067], [2.174, 0.802, 6.857], [5.702, 6.196, 11.343], [5.979, 4.816, 6.572], [10.334, 9.829, 8.452], [5.356, 10.391, 7.742], [4.13, 4.898, 9.169], [1.809, 9.721, 6.829], [0.696, 7.871, 13.777], [4.366, 3.501, 11.646], [3.577, 0.885, 6.036], [9.454, 0.68, 10.492], [5.484, 4.65, 11.997], [9.473, 9.874, 11.47], [8.545, 7.534, 8.422], [7.664, 5.777, 21.757], [8.586, 5.035, 19.157], [2.412, 6.896, 22.054], [5.628, 4.37, 19.521], [5.931, 3.407, 15.13], [9.414, 1.645, 22.055], [9.973, 7.714, 18.881], [7.662, 8.304, 21.565], [0.62, 5.673, 17.742], [4.162, 4.313, 23.154], [4.154, 3.056, 21.571], [5.912, 8.269, 23.517], [2.412, 1.648, 22.055], [2.937, 7.764, 16.853], [5.914, 6.895, 22.049], [4.161, 9.562, 23.152], [2.415, 5.462, 23.584], [7.518, 2.94, 17.65], [8.735, 10.233, 12.847], [0.659, 8.303, 21.568], [8.997, 6.309, 17.752], [9.831, 6.574, 14.378], [4.211, 2.716, 19.455], [5.915, 5.461, 23.578], [0.66, 3.054, 21.573], [10.329, 0.564, 16.682], [7.169, 7.983, 15.751], [5.913, 1.646, 22.054], [9.413, 3.018, 23.526], [2.41, 8.27, 23.523], [5.912, 0.21, 23.581], [2.413, 0.212, 23.582], [4.162, 0.531, 21.762], [7.662, 3.053, 21.57], [3.885, 5.204, 14.454], [7.617, 4.005, 15.947], [7.428, 3.522, 19.644], [9.253, 1.823, 17.926], [4.272, 5.823, 19.16], [2.64, 6.996, 19.79], [9.355, 5.168, 15.895], [0.662, 9.558, 23.153], [7.663, 9.558, 23.151], [9.413, 0.208, 23.582], [3.001, 4.337, 19.489], [5.828, 7.125, 19.895], [4.125, 2.376, 17.481], [9.56, 9.311, 17.446], [9.129, 2.222, 19.849], [7.663, 0.528, 21.764], [0.622, 4.166, 16.344], [4.118, 3.832, 15.996], [9.412, 8.267, 23.52], [1.456, 7.489, 18.336], [2.58, 1.553, 19.684], [7.664, 4.312, 23.15], [8.422, 0.008, 18.568], [9.412, 5.461, 23.58], [0.564, 2.812, 17.971], [0.663, 4.31, 23.157], [3.382, 10.292, 16.336], [5.911, 3.021, 23.522], [5.995, 1.784, 19.952], [0.663, 0.527, 21.763], [0.665, 5.776, 21.764], [2.411, 3.02, 23.527], [9.414, 6.894, 22.051], [4.154, 8.306, 21.568], [1.117, 9.455, 18.046], [4.162, 5.779, 21.763], [8.159, 9.809, 15.76], [7.964, 7.404, 14.068], [9.359, 2.77, 15.895], [9.366, 0.858, 14.51], [7.692, 8.071, 17.825], [8.248, 2.831, 13.259], [7.182, 6.482, 10.652], [7.182, 5.929, 16.52], [2.121, 1.062, 17.457], [2.996, 6.936, 14.47], [6.415, 3.04, 13.271], [2.832, 8.898, 13.164], [4.405, 8.907, 12.178], [9.652, 7.67, 16.194], [6.618, 9.115, 19.453], [4.24, 5.33, 17.237], [6.958, 8.581, 12.57], [9.472, 5.15, 13.055], [1.177, 3.593, 19.719], [4.951, 9.187, 18.145]]}, "structure_after_r2SCAN": {"cell_angstrom": [10.5, 10.5, 29.0], "elements": "O O O O Si O O Si Si Si O O Si O O O O Si Si O O O O O Si Si O Si O O O O O Si Si Si O Si Si Si Si O O O O O O Si O O O O O O O O O O Si Si Si O O Si O O Si O O O Si O O O Hf O O Hf O O O Hf O O Hf O Hf Hf O O O O Hf Hf Hf O O O Hf Hf O O O O O O O Hf Hf Hf Hf O O Hf Hf O O O O Hf O O Hf Hf O Hf O Hf O O O Hf O O O O O O Hf O O O O O O Ce O O O O Ce Ce Li O Li O Ce O Li O Li O", "tags": "010010111110011101101110100110101000000001110010011010100001000001101110212112121222212221121112211222222211111112221111121121121212121222221211111111111111111111", "positions_angstrom": [[6.782, 2.084, 7.656], [8.651, 8.712, 10.856], [2.41, 1.189, 8.453], [6.141, 0.869, 5.416], [1.466, 9.416, 13.075], [6.708, 7.78, 6.684], [5.256, 7.267, 12.414], [9.417, 3.916, 12.454], [10.237, 4.94, 9.954], [4.358, 9.114, 16.62], [2.864, 3.506, 12.285], [4.824, 8.987, 5.537], [7.979, 6.825, 7.102], [5.132, 2.164, 12.144], [4.728, 6.125, 10.028], [9.88, 6.463, 10.42], [10.348, 5.186, 8.338], [2.528, 0.483, 9.901], [8.538, 7.298, 10.06], [9.706, 1.882, 8.058], [1.719, 1.544, 10.857], [5.379, 8.476, 15.482], [9.116, 4.046, 10.818], [5.014, 4.557, 7.853], [5.364, 0.751, 11.297], [10.426, 5.354, 6.722], [1.465, 5.712, 6.27], [1.491, 3.004, 11.524], [2.103, 9.451, 9.502], [2.702, 5.34, 8.548], [1.107, 4.211, 10.479], [10.083, 3.88, 6.166], [0.226, 2.872, 12.571], [9.359, 0.531, 8.893], [7.016, 2.098, 6.043], [4.957, 0.007, 6.144], [5.346, 5.989, 5.594], [6.513, 0.741, 8.513], [1.21, 9.049, 8.176], [5.143, 7.518, 6.204], [9.977, 2.309, 6.512], [5.975, 10.087, 12.128], [0.587, 9.502, 11.689], [1.025, 0.199, 13.963], [9.336, 6.486, 6.227], [7.905, 10.429, 8.531], [3.93, 0.282, 10.658], [2.366, 6.455, 7.421], [0.948, 1.643, 6.177], [2.486, 3.233, 15.784], [6.193, 1.23, 9.993], [7.331, 5.355, 7.292], [1.518, 5.856, 14.995], [8.602, 1.874, 5.703], [4.078, 3.552, 10.054], [1.222, 7.476, 7.966], [6.362, 3.542, 5.643], [3.753, 7.246, 7.067], [2.174, 0.802, 6.857], [5.718, 6.207, 11.335], [5.979, 4.816, 6.572], [10.334, 9.829, 8.452], [5.356, 10.391, 7.742], [4.13, 4.898, 9.169], [1.809, 9.721, 6.829], [0.976, 8.034, 13.767], [4.366, 3.512, 11.65], [3.577, 0.885, 6.036], [9.483, 0.728, 10.478], [5.511, 4.654, 11.968], [9.543, 9.94, 11.477], [8.545, 7.534, 8.422], [7.891, 6.087, 21.674], [8.785, 5.296, 19.141], [2.639, 7.206, 21.971], [5.86, 4.635, 19.432], [6.118, 3.523, 15.128], [9.641, 1.955, 21.972], [10.196, 7.898, 18.793], [7.889, 8.613, 21.482], [0.854, 5.847, 17.693], [4.389, 4.622, 23.071], [4.381, 3.366, 21.488], [6.139, 8.579, 23.434], [2.639, 1.957, 21.972], [3.171, 7.956, 16.741], [6.141, 7.205, 21.966], [4.388, 9.872, 23.069], [2.642, 5.772, 23.501], [7.842, 3.202, 17.497], [8.849, 10.366, 12.855], [0.886, 8.613, 21.485], [9.226, 6.452, 17.671], [10.116, 6.761, 14.368], [4.431, 2.976, 19.398], [6.142, 5.771, 23.495], [0.887, 3.363, 21.49], [10.567, 0.722, 16.618], [7.392, 8.118, 15.666], [6.14, 1.955, 21.971], [9.64, 3.328, 23.443], [2.637, 8.579, 23.44], [6.139, 0.519, 23.498], [2.64, 0.521, 23.499], [4.389, 0.84, 21.679], [7.889, 3.363, 21.487], [4.097, 5.306, 14.363], [7.92, 4.129, 15.667], [7.641, 3.74, 19.531], [9.492, 2.025, 17.852], [4.495, 6.069, 19.08], [2.878, 7.266, 19.69], [9.639, 5.326, 15.836], [0.889, 9.868, 23.07], [7.89, 9.867, 23.068], [9.64, 0.518, 23.499], [3.217, 4.591, 19.372], [6.061, 7.411, 19.801], [4.361, 2.553, 17.443], [9.802, 9.476, 17.403], [9.342, 2.445, 19.748], [7.89, 0.838, 21.681], [0.899, 4.341, 16.292], [4.365, 4.018, 15.976], [9.639, 8.576, 23.437], [1.689, 7.683, 18.237], [2.815, 1.786, 19.6], [7.891, 4.621, 23.068], [8.632, 0.194, 18.484], [9.639, 5.77, 23.497], [0.808, 2.987, 17.905], [0.89, 4.62, 23.074], [3.619, 10.488, 16.214], [6.138, 3.33, 23.439], [6.228, 2.057, 19.857], [0.89, 0.836, 21.68], [0.892, 6.085, 21.681], [2.638, 3.33, 23.444], [9.642, 7.204, 21.968], [4.381, 8.615, 21.485], [1.364, 9.658, 17.986], [4.389, 6.089, 21.68], [8.404, 9.976, 15.693], [8.232, 7.583, 13.986], [9.693, 2.917, 15.778], [9.627, 0.961, 14.517], [7.913, 8.226, 17.719], [8.292, 3.328, 13.483], [7.206, 6.556, 10.689], [7.452, 6.075, 16.328], [2.384, 1.257, 17.422], [3.294, 7.082, 14.349], [6.435, 3.188, 13.27], [3.028, 9.067, 13.0], [4.519, 8.931, 11.991], [9.914, 7.862, 16.133], [6.864, 9.332, 19.344], [4.484, 5.566, 17.151], [7.149, 8.684, 12.536], [9.868, 5.35, 12.995], [1.374, 3.882, 19.633], [5.216, 9.371, 17.977]]}, "run_times": ["melt and quench of 2 cells with the learned potential PET-MAD, 64 runs (162 atoms): 2,129 to 5,358 s each on 4 vCPUs (AMD EPYC, Intel Xeon).", "r²SCAN relaxation, 128 runs (162 atoms): 332 to 5,263 s each on 16 vCPUs (AMD EPYC, Intel Xeon).", "HSE06 single point, 4 runs (162 atoms): 456 to 1,578 s each on 16 vCPUs (AMD EPYC, Intel Xeon)."]}